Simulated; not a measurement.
{"material": "amorphous SiO₂/largely crystalline HfO₂ with an oxide layer of 50% Dy and 50% Sn", "family": "dipole layers between amorphous silica and largely crystalline hafnia", "design": {"dopant": "Sn", "codopant": "Dy", "share": 50}, "added_cations_1e14_per_cm2": {"Dy": 3.63, "Sn": 3.63}, "method": "Learned potentials made this structure. NEP89 quenched the two films, and PET-MAD relaxed them, and then, with every mass set to 25 u, melted the middle of the stack at 5000 K, held it at 3200 K for 4.5 ps, cooled it to 1400 K in 9 ps and then to 100 K, and relaxed it. r²SCAN in our DFT code at 500 eV (PAW, Γ point, dipole correction) then relaxed it for up to 12 steps, towards 0.12 eV/Å. Atoms tagged 0 stayed where the potentials put them, and those tagged 2 moved as one body. The undoped stacks' and crystalline oxides' values were calculated beforehand in our DFT code, with the same PAW files. A threshold shift is the vacuum step of a blank, which is the same stack with a layer of HfO₂, less this stack's. The learned potential is poor for open 4f shells, so it melted Y in place of Dy, and only the DFT relaxation tells the two apart. There Dy is trivalent, with its 4f electrons held in the core, so their levels are left out of the gap.", "check_against_measurements": "This method missed its check: for six elements, differences between mean shifts were 0.32 V off, where 0.25 was allowed and predicting no change gives 0.44. That supports a large change's direction, and not its size. The other quantities are unchecked. Measured with Dy alone, in other stacks: about −0.25 V from a 1 nm cap, of which an unknown share reached the interface (Van Elshocht et al., Journal of Vacuum Science and Technology B 27, 209, 2009). No measured shift was compared for Sn.", "limits": "There is no silicon channel, gate metal or fixed charge, and the layer was put at the interface by hand. The potentials have no explicit long-range electrostatics. PET-MAD's energies favour large dipoles more than r²SCAN's do, so it probably exaggerates differences between layers. The slab's free faces can set its gap. The melt's height is fixed by an assumed volume for each oxide, which the added thickness mostly repeats.", "note": "This is one small glass. Its step scatters from glass to glass by 0.6 to 1.2 V, depending on the layer, so only the mean of many is a prediction. A state's shares are as our DFT code divides it among the atoms, and another division would give other shares.", "caution": "Some of these results are doubtful; see the notes after them.", "zero_of_the_shifts": "The blank only adds HfO₂ to HfO₂, which should shift nothing, yet its vacuum step lies 0.26 ± 0.05 V from that of the stack with no layer, for an unknown cause. So the zero of these shifts is unsure by about that much, and those from the blank were mostly more negative than the measured ones. This layer's mean shift is negative from the blank and positive from the stack with no layer, so the calculation doesn't show which way it moves a threshold.", "threshold_shift_of_all_cells_V": {"mean": -0.231, "standard_error": 0.069, "cells": 121, "mean_from_the_stack_with_no_layer": 0.03}, "r2SCAN": {"vacuum_step_hafnia_less_silica_eV": -0.48, "slab_gap_eV": 2.14, "highest_filled_state_shares": {"O": 0.95, "Si": 0.0, "Hf": 0.05, "Sn": 0.0, "Dy": 0.0}, "lowest_empty_state_shares": {"O": 0.54, "Si": 0.06, "Hf": 0.0, "Sn": 0.39, "Dy": 0.01}, "threshold_shift_V": -1.415, "largest_force_left_eV_per_angstrom": 0.093, "dopants": {"Dy": {"effective_coordination_number": 5.22, "oxygen_bond_angstrom": 2.261, "share_of_its_oxygens_on_Si": 0.55, "share_of_its_oxygens_on_Hf": 0.45}, "Sn": {"effective_coordination_number": 5.09, "oxygen_bond_angstrom": 2.041, "share_of_its_oxygens_on_Si": 0.58, "share_of_its_oxygens_on_Hf": 0.37}}, "Si_O_Si_bridges": 39, "oxygens_on_one_Si": 18, "O_O_bonds": 0}, "structure_from_the_learned_potentials": {"cell_angstrom": [10.5, 10.5, 29.0], "elements": "O O O O Si Si O Si Si Si Si O O Si O O O O Si O O O Si O O O Si Si O Si Si Si Si O O O O Si O O O Si O Si O O O O Si O O O O O O Si Si O Si O O O O O Si O O O O Si O O Hf O O O O O O O O O O O O O O Hf O Hf O Hf O O Hf O O O O O Hf Hf O Hf O O O O O Hf O Hf Hf Hf O Hf O Hf O Hf O O O O O O Hf Hf Hf O Hf O O O Hf Hf Hf O O O O Hf Hf O O O Sn O O Dy O Dy O Sn Dy O O Dy O O O O O Sn O Sn", "tags": "1110011010111111010010010010010001010111011110111000001101001110101001011121111211222112221122121211212122222221122212121212111222121121211211121111111111111111111111", "positions_angstrom": [[1.507, 5.082, 11.139], [3.738, 0.906, 15.585], [10.499, 9.286, 12.284], [1.158, 9.436, 7.195], [10.282, 9.322, 8.002], [5.114, 4.792, 13.102], [6.287, 0.384, 14.982], [3.871, 9.848, 6.51], [2.029, 4.339, 12.468], [7.702, 5.45, 6.461], [4.16, 10.493, 9.383], [1.462, 7.195, 9.648], [9.792, 6.867, 12.19], [2.385, 0.074, 14.931], [5.836, 9.301, 12.287], [8.645, 3.061, 12.799], [6.388, 6.367, 6.262], [9.913, 1.099, 11.503], [8.786, 3.986, 8.854], [4.925, 8.612, 6.34], [10.205, 4.803, 9.228], [4.45, 1.598, 8.831], [5.206, 7.167, 7.023], [6.799, 1.451, 11.607], [5.641, 7.363, 8.588], [8.546, 9.056, 5.422], [1.351, 6.171, 14.964], [4.771, 2.083, 7.318], [7.656, 3.997, 5.727], [1.134, 5.516, 9.644], [1.164, 9.407, 5.584], [3.706, 4.853, 7.918], [9.131, 0.048, 5.825], [4.793, 4.999, 9.161], [3.899, 6.18, 6.982], [8.011, 3.471, 10.204], [9.299, 10.493, 7.454], [7.478, 2.992, 11.695], [4.017, 7.135, 10.6], [3.966, 8.981, 17.869], [9.624, 7.906, 7.541], [9.743, 10.074, 11.086], [0.826, 7.551, 14.276], [6.571, 10.377, 11.268], [5.664, 10.214, 9.929], [0.422, 7.996, 5.176], [3.129, 9.589, 10.43], [6.549, 6.425, 10.839], [5.32, 6.408, 9.847], [3.931, 3.467, 7.086], [6.352, 2.299, 7.186], [4.395, 0.877, 6.275], [0.125, 0.099, 5.118], [2.744, 9.601, 5.325], [1.108, 0.936, 14.492], [7.578, 9.811, 15.155], [9.46, 7.758, 5.905], [8.082, 9.637, 11.125], [7.792, 2.586, 6.532], [8.871, 6.288, 5.685], [6.272, 4.004, 12.255], [5.223, 4.314, 14.672], [1.986, 9.621, 16.178], [8.246, 1.367, 5.542], [2.628, 7.979, 10.53], [8.867, 2.793, 7.743], [1.497, 2.842, 12.484], [2.251, 5.004, 8.617], [7.91, 5.144, 8.067], [0.498, 7.795, 12.697], [3.472, 9.816, 8.098], [10.31, 9.587, 9.624], [1.744, 2.393, 18.636], [0.413, 5.724, 16.23], [1.52, 9.449, 23.879], [4.813, 8.29, 15.186], [5.782, 0.713, 17.913], [8.151, 4.249, 18.469], [9.969, 2.841, 15.083], [6.762, 5.951, 23.882], [2.724, 4.022, 18.103], [1.418, 5.082, 13.777], [1.834, 7.699, 22.062], [9.577, 9.454, 23.83], [9.574, 5.958, 23.837], [10.35, 3.206, 17.753], [0.458, 9.49, 19.775], [5.614, 0.702, 23.451], [4.364, 4.209, 21.869], [8.206, 5.955, 22.36], [5.622, 2.424, 19.967], [4.449, 7.68, 19.609], [4.364, 0.702, 21.864], [7.09, 4.204, 22.066], [7.367, 6.174, 18.661], [7.089, 0.703, 22.066], [5.837, 5.673, 19.869], [4.32, 5.961, 23.827], [8.694, 5.956, 20.276], [0.468, 5.566, 19.222], [5.618, 4.203, 23.454], [4.504, 0.678, 19.76], [7.088, 7.703, 22.069], [4.39, 4.273, 19.56], [1.837, 0.702, 22.062], [9.616, 0.703, 21.876], [9.576, 2.453, 23.831], [6.763, 9.453, 23.882], [1.835, 4.205, 22.056], [2.952, 9.451, 22.346], [4.321, 9.454, 23.819], [9.795, 0.636, 19.817], [1.975, 9.617, 18.2], [0.372, 0.701, 23.457], [9.616, 4.205, 21.877], [5.614, 7.702, 23.455], [3.04, 0.898, 18.337], [0.372, 4.202, 23.458], [8.736, 7.801, 18.484], [0.37, 7.7, 23.46], [0.517, 0.738, 17.896], [1.518, 5.948, 23.88], [8.429, 9.634, 20.288], [1.519, 2.455, 23.873], [7.709, 8.624, 14.101], [3.127, 2.55, 20.217], [7.048, 2.456, 18.562], [2.955, 5.953, 22.349], [8.204, 9.453, 22.358], [4.322, 2.454, 23.818], [9.719, 4.066, 19.774], [6.763, 2.453, 23.878], [3.013, 9.811, 13.607], [3.151, 9.387, 20.174], [8.206, 2.453, 22.357], [10.227, 7.52, 19.757], [2.953, 2.454, 22.344], [7.258, 5.84, 16.627], [8.432, 0.73, 18.228], [9.617, 7.7, 21.876], [3.188, 5.978, 20.214], [2.048, 5.9, 17.768], [7.244, 9.431, 18.666], [4.364, 7.701, 21.866], [5.262, 6.474, 13.306], [3.66, 4.439, 12.498], [10.375, 2.04, 13.256], [7.03, 9.222, 16.603], [8.996, 0.082, 15.291], [5.561, 2.452, 15.791], [7.687, 2.564, 16.491], [9.021, 4.475, 16.303], [8.39, 2.389, 20.207], [4.319, 8.388, 13.26], [7.709, 7.507, 12.286], [2.768, 6.244, 15.751], [4.046, 6.276, 17.967], [5.14, 6.241, 16.052], [2.097, 7.762, 12.086], [0.454, 2.383, 20.15], [6.13, 7.726, 18.413], [5.732, 9.568, 19.998], [5.453, 3.606, 17.719], [4.976, 9.909, 16.396], [1.388, 7.684, 18.392], [9.595, 1.477, 16.546]]}, "structure_after_r2SCAN": {"cell_angstrom": [10.5, 10.5, 29.0], "elements": "O O O O Si Si O Si Si Si Si O O Si O O O O Si O O O Si O O O Si Si O Si Si Si Si O O O O Si O O O Si O Si O O O O Si O O O O O O Si Si O Si O O O O O Si O O O O Si O O Hf O O O O O O O O O O O O O O Hf O Hf O Hf O O Hf O O O O O Hf Hf O Hf O O O O O Hf O Hf Hf Hf O Hf O Hf O Hf O O O O O O Hf Hf Hf O Hf O O O Hf Hf Hf O O O O Hf Hf O O O Sn O O Dy O Dy O Sn Dy O O Dy O O O O O Sn O Sn", "tags": "1110011010111111010010010010010001010111011110111000001101001110101001011121111211222112221122121211212122222221122212121212111222121121211211121111111111111111111111", "positions_angstrom": [[1.57, 5.153, 11.081], [3.929, 0.722, 15.328], [10.356, 9.144, 12.256], [1.158, 9.436, 7.195], [10.282, 9.322, 8.002], [5.146, 4.609, 12.972], [6.475, 0.244, 14.71], [3.871, 9.848, 6.51], [2.09, 4.259, 12.304], [7.702, 5.45, 6.461], [4.159, 10.501, 9.369], [1.526, 7.225, 9.532], [9.884, 6.685, 11.965], [2.594, -0.098, 14.655], [5.997, 9.154, 12.119], [8.708, 2.905, 12.762], [6.388, 6.367, 6.262], [9.975, 1.013, 11.394], [8.786, 3.986, 8.854], [4.925, 8.612, 6.34], [10.201, 4.827, 9.209], [4.45, 1.598, 8.831], [5.206, 7.167, 7.023], [6.887, 1.331, 11.506], [5.641, 7.363, 8.588], [8.546, 9.056, 5.422], [1.449, 6.049, 14.822], [4.771, 2.083, 7.318], [7.656, 3.997, 5.727], [1.131, 5.559, 9.604], [1.164, 9.407, 5.584], [3.706, 4.853, 7.918], [9.131, 0.048, 5.825], [4.767, 5.01, 9.17], [3.899, 6.18, 6.982], [8.07, 3.414, 10.186], [9.299, 10.493, 7.454], [7.553, 2.862, 11.649], [4.065, 7.206, 10.667], [4.136, 8.83, 17.587], [9.624, 7.906, 7.541], [9.771, 9.996, 11.015], [0.772, 7.371, 14.156], [6.64, 10.282, 11.123], [5.679, 10.169, 9.824], [0.422, 7.996, 5.176], [3.128, 9.618, 10.403], [6.552, 6.324, 10.804], [5.312, 6.406, 9.845], [3.931, 3.467, 7.086], [6.352, 2.299, 7.186], [4.395, 0.877, 6.275], [0.125, 0.099, 5.118], [2.744, 9.601, 5.325], [1.39, 0.797, 14.118], [7.777, 9.709, 14.891], [9.46, 7.758, 5.905], [8.138, 9.567, 10.89], [7.792, 2.586, 6.532], [8.871, 6.288, 5.685], [6.324, 3.834, 12.165], [5.226, 4.121, 14.528], [2.131, 9.455, 15.878], [8.246, 1.367, 5.542], [2.624, 8.015, 10.489], [8.867, 2.793, 7.743], [1.496, 2.795, 12.177], [2.251, 5.004, 8.617], [7.91, 5.144, 8.067], [0.483, 7.671, 12.588], [3.472, 9.816, 8.098], [10.415, 9.524, 9.599], [1.92, 2.232, 18.375], [0.566, 5.532, 16.094], [1.698, 9.273, 23.6], [5.064, 8.132, 14.97], [5.918, 0.605, 17.614], [8.312, 4.089, 18.202], [10.234, 2.687, 14.933], [6.94, 5.775, 23.603], [2.891, 3.85, 17.832], [1.538, 4.929, 13.668], [2.012, 7.523, 21.783], [9.755, 9.278, 23.55], [9.752, 5.782, 23.558], [10.49, 3.048, 17.543], [0.652, 9.342, 19.498], [5.793, 0.525, 23.172], [4.542, 4.032, 21.59], [8.384, 5.778, 22.081], [5.808, 2.237, 19.725], [4.63, 7.52, 19.333], [4.542, 0.525, 21.585], [7.268, 4.027, 21.787], [7.519, 6.001, 18.389], [7.267, 0.526, 21.787], [6.0, 5.53, 19.61], [4.498, 5.785, 23.548], [8.848, 5.795, 19.995], [0.65, 5.419, 19.024], [5.796, 4.027, 23.175], [4.668, 0.503, 19.483], [7.266, 7.527, 21.79], [4.561, 4.11, 19.303], [2.015, 0.525, 21.783], [9.795, 0.527, 21.597], [9.754, 2.276, 23.552], [6.941, 9.277, 23.603], [2.013, 4.029, 21.777], [3.13, 9.274, 22.067], [4.499, 9.278, 23.54], [9.984, 0.472, 19.563], [2.138, 9.447, 17.892], [0.55, 0.525, 23.178], [9.794, 4.029, 21.598], [5.792, 7.526, 23.176], [3.192, 0.725, 18.072], [0.55, 4.026, 23.179], [8.905, 7.616, 18.193], [0.548, 7.524, 23.181], [0.681, 0.586, 17.606], [1.697, 5.772, 23.601], [8.642, 9.426, 20.009], [1.697, 2.279, 23.594], [7.913, 8.491, 13.876], [3.308, 2.378, 19.932], [7.216, 2.298, 18.332], [3.133, 5.776, 22.07], [8.382, 9.277, 22.079], [4.5, 2.277, 23.539], [9.897, 3.908, 19.512], [6.941, 2.276, 23.599], [3.263, 9.612, 13.369], [3.342, 9.213, 19.891], [8.385, 2.276, 22.078], [10.383, 7.377, 19.497], [3.132, 2.278, 22.065], [7.402, 5.656, 16.348], [8.597, 0.557, 17.978], [9.795, 7.524, 21.597], [3.341, 5.806, 19.921], [2.215, 5.744, 17.579], [7.45, 9.231, 18.394], [4.542, 7.525, 21.587], [5.294, 6.266, 13.212], [3.722, 4.288, 12.296], [10.514, 1.91, 13.111], [7.271, 9.127, 16.348], [9.186, 0.02, 14.971], [5.698, 2.271, 15.602], [7.852, 2.399, 16.24], [9.166, 4.318, 16.071], [8.575, 2.222, 19.931], [4.531, 8.178, 13.063], [7.885, 7.464, 12.041], [2.883, 6.21, 15.547], [4.217, 6.11, 17.721], [5.277, 6.074, 15.819], [2.022, 7.751, 11.979], [0.64, 2.214, 19.896], [6.294, 7.56, 18.099], [5.926, 9.411, 19.694], [5.631, 3.469, 17.5], [5.185, 9.751, 16.145], [1.534, 7.534, 18.129], [9.725, 1.334, 16.345]]}, "notes_on_the_results": {"known_limit": "Where our DFT code holds a lanthanide's 4f shell in the core, it uses pslibrary's PAW files with an added f projector. That projector was set by agreement with VASP, so a repeat in VASP isn't wholly independent. "}, "run_times": ["melt and quench of 2 cells with the learned potential PET-MAD, 64 runs (166 atoms): 2,540 to 7,335 s each on 4 vCPUs (AMD EPYC, Intel Xeon).", "r²SCAN relaxation in our DFT code, 127 runs (166 atoms): 110 to 2,167 s each on 16 vCPUs (AMD EPYC, Intel Xeon).", "HSE06 single point in our DFT code, 3 runs (166 atoms): 571 to 743 s each on 16 vCPUs (AMD EPYC)."]}